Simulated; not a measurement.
{"formula": "FeInAlF6", "space_group": "C2", "property": "infrared spectrum", "method": {"name": "r²SCAN+U (U = 2.5 eV on Fe), from the harmonic vibrations at Γ and the Born charges, with those charges from Berry phases, and with the electronic permittivity in HSE06", "program": "dft", "known_error": "In our tests of r²SCAN on 200 measured infrared and Raman lines of 41 crystals, half of the frequencies were within 1.6% and nine in ten within 7%, soft ones worst, but no intensity was compared with a measurement; none of those tests was on a magnet."}, "notes": ["In our tests HSE06's electronic permittivity was 5% below the measured one in MnO, and 7 to 25% below PBEsol+U's in four oxides.", "By symmetry, the optical modes are 11A + 13B, seen in both Raman and infrared spectra.", "Only a few kinds of bond are examined in naming a mode's motion, so it may also stretch others.", "The lines are at their harmonic, transverse frequencies. Stability away from Γ wasn't calculated. Intensities are areas, averaged over directions and for a mole of the formula as it's written. A relative one has the largest as 100. Brackets give the direction of the field that is absorbed. Only the main shares of the kinetic energy are given.", "The remaining notes are on the crystal's structure and ground state.", "The crystal's structure is within 0.1 Å of space group P312.", "In our tests on five chlorides and bromides, the gap in r²SCAN with a U was up to 1.5 eV too narrow. We have tested no fluoride, whose gap may be several eV too narrow.", "r²SCAN+U can choose the wrong magnetic order, or give one to a crystal that really has none.", "With a U, an order of the d orbitals can distort a crystal far more than it really does."], "caution": "Some of these results are doubtful; see the notes after them.", "structure": {"cell": {"a": 5.262, "b": 9.136, "c": 5.896, "beta": 90.12}, "sites": [["Fe", "2a", 0, 0, 0], ["In", "2b", 0, 0.6645, 0.5], ["Al", "2a", 0, 0.3332, 0], ["F", "4c", 0.1213, 0.1843, 0.8263], ["F", "4c", 0.1562, 0.4676, 0.8233], ["F", "4c", 0.212, 0.8442, 0.8296]], "relaxed_in": "r²SCAN+U (U = 2.5 eV on Fe)", "starting_structure": "a calculated one from the Alexandria database"}, "values": {"infrared_active_lines": 24, "strongest_line_cm-1": 555, "its_intensity_km_per_mol": 523, "total_intensity_km_per_mol": 2672, "highest_polar_longitudinal_frequency_cm-1": 644, "lines": [{"frequency_cm-1": 50, "symmetry": "B (⊥ b)", "relative_intensity": 8, "raman_active": true, "kinetic_energy": "In 61%, F 26%"}, {"frequency_cm-1": 55, "symmetry": "A (∥ b)", "relative_intensity": 7, "raman_active": true, "kinetic_energy": "In 63%, F 23%"}, {"frequency_cm-1": 55, "symmetry": "B (⊥ b)", "relative_intensity": 24, "raman_active": true, "kinetic_energy": "In 61%, F 31%"}, {"frequency_cm-1": 102, "symmetry": "B (⊥ b)", "relative_intensity": 0, "raman_active": true, "kinetic_energy": "F 94%", "motion": "turns AlF₆ groups"}, {"frequency_cm-1": 118, "symmetry": "B (⊥ b)", "relative_intensity": 0, "raman_active": true, "kinetic_energy": "F 68%, Fe 28%", "motion": "turns AlF₆ groups"}, {"frequency_cm-1": 128, "symmetry": "A (∥ b)", "relative_intensity": 0, "raman_active": true, "kinetic_energy": "F 98%", "motion": "turns AlF₆ groups"}, {"frequency_cm-1": 161, "symmetry": "B (⊥ b)", "relative_intensity": 0, "raman_active": true, "kinetic_energy": "F 94%", "motion": "bends AlF₆ groups"}, {"frequency_cm-1": 190, "symmetry": "B (⊥ b)", "relative_intensity": 11, "raman_active": true, "kinetic_energy": "F 49%, Fe 36%"}, {"frequency_cm-1": 213, "symmetry": "A (∥ b)", "relative_intensity": 0, "raman_active": true, "kinetic_energy": "F 100%", "motion": "bends AlF₆ groups"}, {"frequency_cm-1": 225, "symmetry": "A (∥ b)", "relative_intensity": 8, "raman_active": true, "kinetic_energy": "F 86%", "motion": "bends AlF₆ groups"}, {"frequency_cm-1": 243, "symmetry": "B (⊥ b)", "relative_intensity": 27, "raman_active": true, "kinetic_energy": "F 52%, Fe 47%"}, {"frequency_cm-1": 277, "symmetry": "A (∥ b)", "relative_intensity": 29, "raman_active": true, "kinetic_energy": "F 64%, Fe 34%", "motion": "stretches Fe–F"}, {"frequency_cm-1": 336, "symmetry": "B (⊥ b)", "relative_intensity": 10, "raman_active": true, "kinetic_energy": "F 82%"}, {"frequency_cm-1": 347, "symmetry": "A (∥ b)", "relative_intensity": 1, "raman_active": true, "kinetic_energy": "F 83%"}, {"frequency_cm-1": 362, "symmetry": "B (⊥ b)", "relative_intensity": 0, "raman_active": true, "kinetic_energy": "F 88%"}, {"frequency_cm-1": 368, "symmetry": "A (∥ b)", "relative_intensity": 0, "raman_active": true, "kinetic_energy": "F 88%", "motion": "stretches Al–F antisymmetrically"}, {"frequency_cm-1": 404, "symmetry": "B (⊥ b)", "relative_intensity": 35, "raman_active": true, "kinetic_energy": "F 81%", "motion": "bends AlF₆ groups"}, {"frequency_cm-1": 409, "symmetry": "B (⊥ b)", "relative_intensity": 35, "raman_active": true, "kinetic_energy": "F 82%", "motion": "bends AlF₆ groups"}, {"frequency_cm-1": 417, "symmetry": "A (∥ b)", "relative_intensity": 48, "raman_active": true, "kinetic_energy": "F 82%", "motion": "bends AlF₆ groups"}, {"frequency_cm-1": 440, "symmetry": "A (∥ b)", "relative_intensity": 2, "raman_active": true, "kinetic_energy": "F 99%", "motion": "bends AlF₆ groups"}, {"frequency_cm-1": 525, "symmetry": "A (∥ b)", "relative_intensity": 0, "raman_active": true, "kinetic_energy": "F 100%", "motion": "stretches Al–F symmetrically"}, {"frequency_cm-1": 555, "symmetry": "B (⊥ b)", "relative_intensity": 100, "raman_active": true, "kinetic_energy": "Al 61%, F 37%", "motion": "stretches Al–F antisymmetrically"}, {"frequency_cm-1": 567, "symmetry": "B (⊥ b)", "relative_intensity": 83, "raman_active": true, "kinetic_energy": "Al 58%, F 42%", "motion": "stretches Al–F antisymmetrically"}, {"frequency_cm-1": 572, "symmetry": "A (∥ b)", "relative_intensity": 80, "raman_active": true, "kinetic_energy": "Al 58%, F 42%", "motion": "stretches Al–F antisymmetrically"}]}, "ground_state": {"method": "r²SCAN+U", "program": "dft", "energy_above_hull_meV_per_atom": 55, "magnetic_order": "ferromagnetic", "kind_of_order_is_decided_in_this_method": false}, "notes_on_the_results": {"notes": ["The second strongest line, at 567 cm⁻¹, is 83% as strong as the strongest, so a small error could make them change places.", "The Born charges, as means over directions and each element's atoms, are 2.25 for Fe, 1.73 for In, 2.95 for Al and −1.16 for F. A line's dipole needn't follow from the mean Born charges, since their principal values run from 1.42 to 2.32 for In and from −1.63 to −0.66 for F.", "The remaining notes are on the crystal's structure and ground state.", "The crystal's relaxation began in space group P312 with 9 atoms in the primitive cell, and didn't keep that symmetry.", "The magnetic order is undecided, since the lowest states are too close to rank with confidence.", "The gap depends on the order: in r²SCAN+U and on the same k-points, another state, with opposed spins and no net moment, has a gap that is 0.06 eV wider."]}, "run_times": {"this_property": ["r²SCAN+U finite-difference Γ-point phonons with their ground state (9 atoms, 60 k-points, spin-polarised): 95 s on 16 vCPUs (AMD EPYC).", "r²SCAN+U single point with Berry-phase polarisation, 28 runs (9 atoms, 100 k-points, spin-polarised): 12 to 48 s each on 4 vCPUs (AMD EPYC), summing to 16 min.", "HSE06 single point (9 atoms, 3×3×3 k-mesh, spin-polarised): 90 s on 16 vCPUs (AMD EPYC).", "HSE06 DFPT permittivity and Born charges with their ground state (9 atoms, 3×3×3 k-mesh, further k-points of its own for the field's response, spin-polarised): 2.4 min on 16 vCPUs (AMD EPYC).", "Together these used 2.5 vCPU-hours."]}}